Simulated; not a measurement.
{"formula": "NH4AlBP2O8(OH)", "space_group": "P2_1/c", "property": "Bader charges", "method": {"name": "r²SCAN, with Bader's analysis of the density", "program": "our DFT code", "known_error": "In our tests on over 100 crystals, our DFT code's and VASP's mean charges of an element differed by 0.01 e in the median, and by about 0.3 e at most, in perchlorates, where our DFT code's match a calculation with all the electrons."}, "notes": ["Sites are numbered by element in the order of the structure's list, and are given only where an element's atoms differ by 0.05 e or more.", "A Bader charge is not an oxidation state: in a salt it's usually smaller, and in an alloy it also counts how the atoms share the space.", "Our own script averages the atoms' charges, and gives any maximum of the density on a bond between two like atoms of a non-metal or metalloid to those atoms.", "The remaining notes are on the crystal's structure and ground state.", "The gap in r²SCAN is typically 20 to 30% too narrow, by our tests."], "values": {"mean_charges_e": {"N": -1.16, "H": 0.53, "Al": 2.62, "B": 2.46, "P": 3.91, "O": -1.6}, "charges_of_unlike_sites_e": {"H1": 0.5, "H2": 0.53, "H3": 0.5, "H4": 0.49, "H5": 0.61, "O1": -1.61, "O2": -1.61, "O3": -1.62, "O4": -1.61, "O5": -1.44, "O6": -1.62, "O7": -1.61, "O8": -1.62, "O9": -1.61}, "mean_basin_volumes_Å3": {"N": 15.3, "H": 2.7, "Al": 3.2, "B": 1.1, "P": 2.7, "O": 15.0}}, "structure": {"cell": {"a": 9.318, "b": 8.312, "c": 9.464, "beta": 104.37}, "sites": [["N", "4e", 0.177, 0.0976, 0.0666], ["H", "4e", 0.1034, 0.1847, 0.0179], ["H", "4e", 0.1437, 0.0514, 0.1553], ["H", "4e", 0.1829, 0.0064, -0.0048], ["H", "4e", 0.2792, 0.148, 0.1061], ["H", "4e", 0.3863, 0.0711, 0.4967], ["Al", "4e", 0.2052, 0.6536, 0.9336], ["B", "4e", 0.3329, 0.0572, 0.6963], ["P", "4e", 0.0729, 0.5621, 0.204], ["P", "4e", 0.4139, 0.7391, 0.7261], ["O", "4e", 0.0779, 0.5138, 0.8053], ["O", "4e", 0.0805, 0.6553, 0.067], ["O", "4e", 0.1106, 0.6651, 0.3419], ["O", "4e", 0.1887, 0.079, 0.7273], ["O", "4e", 0.3048, 0.0378, 0.5356], ["O", "4e", 0.344, 0.6313, 0.8195], ["O", "4e", 0.3446, 0.7192, 0.565], ["O", "4e", 0.4121, 0.5818, 0.2732], ["O", "4e", 0.4163, 0.2041, 0.7411]], "relaxed_in": "r²SCAN", "starting_structure": "a measured one from the Crystallography Open Database"}, "ground_state": {"method": "r²SCAN", "program": "our DFT code", "energy_above_hull_meV_per_atom": 0, "magnetic_order": "none"}, "notes_on_the_results": {"notes": ["The basins leave out 2% of the cell, where the density is under 0.001 electrons per bohr³."]}, "run_times": {"this_property": ["Our DFT code, r²SCAN single point with Bader charges (76 atoms, 60 k-points): 52 s on 16 vCPUs (AMD EPYC)."]}}